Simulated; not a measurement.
{"formula": "Ca2SeS", "space_group": "R-3m", "property": "electronic permittivity and Born charges", "method": {"name": "HSE06 perturbation theory, with the ions held, on the structure from r²SCAN", "program": "dft", "known_error": "In our tests of HSE06 on 19 crystals without moments, the electronic permittivity was typically 2% from the measured one, and at worst 35% too low."}, "notes": ["The indices and the reflectance, at normal incidence, hold well below the gap and above the vibrations, and the polarisability is by Clausius and Mossotti's relation. A single permittivity is a mean over directions, and the single index and the reflectance follow from the mean electronic permittivity. The principal indices are listed lowest first, and the birefringence is their spread.", "Tensors have x along a and y in the plane of a and b, and a Born tensor is that of the atom at its site's listed position, with a row for each direction of the field.", "The structure's stability wasn't tested in HSE06.", "The remaining notes are on the crystal's structure and ground state.", "The gap in r²SCAN is typically 20 to 30% too narrow, by our tests."], "structure": {"cell": {"a": 4.11, "c": 20.158}, "sites": [["Ca", "6c", 0, 0, 0.2471], ["Se", "3a", 0, 0, 0], ["S", "3b", 0, 0, 0.5]], "relaxed_in": "r²SCAN", "starting_structure": "a calculated one from the Alexandria database"}, "values": {"electronic_permittivity": 4.72, "refractive_index": 2.17, "principal_refractive_indices": [2.169, 2.174, 2.174], "birefringence": 0.004, "reflectance_below_the_gap": 0.137, "electronic_polarisability_Å3_per_formula_unit": 13.0, "electronic_permittivity_tensor": [[4.72, 0, 0], [0, 4.72, 0], [0, 0, 4.71]], "born_charges_e": [{"site": "Ca", "mean": 2.32, "tensor": [[2.31, 0, 0], [0, 2.31, 0], [0, 0, 2.32]]}, {"site": "Se", "mean": -2.24, "tensor": [[-2.25, 0, 0], [0, -2.25, 0], [0, 0, -2.23]]}, {"site": "S", "mean": -2.39, "tensor": [[-2.38, 0, 0], [0, -2.38, 0], [0, 0, -2.42]]}]}, "ground_state": {"method": "r²SCAN", "program": "dft", "energy_above_hull_meV_per_atom": 7, "magnetic_order": "none"}, "run_times": {"this_property": ["HSE06 single point (4 atoms, 36 k-points): 5 s on 16 vCPUs (AMD EPYC).", "HSE06 DFPT permittivity and Born charges with their ground state (4 atoms, 36 k-points, further k-points of its own for the field's response): 28 s on 16 vCPUs (AMD EPYC).", "Together these used 8.8 vCPU-minutes."]}}